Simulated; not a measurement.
{"formula": "RbTaO3", "space_group": "C2/m", "property": "point defect", "of": {"defect": "C on O's site", "site": ["O", "4i", 0.1227, 0, 0.448]}, "method": {"name": "r²SCAN supercell at one k-point, searched from several starting structures in PBEsol, relaxed in VASP, given its energies by single points in our DFT code, corrected for its size, and set against HSE06's band edges", "program": "VASP 6.6.1 for the supercells' structures, with our DFT code for their energies, our DFT code for the band edges and the permittivity, and pydefect 0.10.1 for the correction", "known_error": "Twenty-four acceptors' levels were 0.26 eV from measured ones on average, and mostly too deep; formation energies were 0.5 eV off for Schottky and Frenkel pairs, nearly all in halides, and a like calculation of neutral oxygen vacancies was 0.8 eV off. All those tests but the oxygen vacancies' had VASP's energies for the supercells, and not our DFT code's. The cells weren't relaxed again in our DFT code, which would usually change the energies only slightly. A capture's relaxation and emission peak are more sensitive to that."}, "notes": ["The remaining notes are on the crystal's structure and ground state.", "In a wide-gap oxide of Ti, V, Nb, Ta, Mo or W, the gap in r²SCAN is typically 0 to 15% below the measured edge of absorption, by our tests."], "caution": "Some of these results are doubtful; see the notes after them.", "values": {"host_band_gap_eV": 5.13, "stable_charges": null, "transition_levels": [{"charges": "+4/+3", "above_valence_band_eV": 2.01, "below_conduction_band_eV": 3.12}, {"charges": "+3/+1", "above_valence_band_eV": null, "below_conduction_band_eV": null}, {"charges": "+1/0", "above_valence_band_eV": null, "below_conduction_band_eV": null}, {"charges": "0/-2", "above_valence_band_eV": null, "below_conduction_band_eV": null}], "formation_energy_with_fermi_level_at_valence_band_top_eV": {"+4": -6.52, "+3": -4.51, "+2": null, "+1": null, "0": null, "-1": 7.7, "-2": 10.53}, "formation_energy_with_fermi_level_in_mid_gap_eV": 3.18, "growth_for_these_energies": {"favours_the_defect": "most", "chemical_potentials_from_elements_at_0_K_eV": {"C": 0.0, "O": -4.07}, "in_equilibrium_with": ["elemental C", "solid Rb₈Ta₆O₁₉ from the Materials Project", "solid TaC from the Materials Project"]}, "unpaired_electrons": {"+4": 0, "+3": 1, "+1": null, "0": 0, "-2": 0}}, "structure": {"cell": {"a": 9.614, "b": 8.52, "c": 8.169, "beta": 95.06}, "sites": [["Rb", "4g", 0, 0.234, 0], ["Rb", "4i", 0.3382, 0, 0.2608], ["Ta", "4h", 0, 0.1894, 0.5], ["Ta", "4i", 0.2604, 0, 0.6959], ["O", "4i", 0.1227, 0, 0.448], ["O", "4i", 0.3315, 0, 0.909], ["O", "8j", 0.1135, 0.34, 0.3977], ["O", "8j", 0.1197, 0.1672, 0.7111]], "relaxed_in": "r²SCAN", "starting_structure": "a measured one from the Crystallography Open Database"}, "ground_state": {"method": "r²SCAN", "program": "our DFT code", "energy_above_hull_meV_per_atom": 0, "magnetic_order": "none"}, "notes_on_the_results": {"notes": ["Charges from +4 to −2 were calculated, in a supercell of 60 atoms whose images lie 9.6 Å apart. There, at one mean-value k-point, away from Γ, VASP relaxed 24 defect structures with PBEsol, and then, with r²SCAN, the best at each charge that the defect held. A relaxation stops, often at its first step in the second functional, once it is predicted to gain under 4 meV more in the first or 8 meV in the second, and that gain is counted. One that runs out of steps may have up to 50 meV left. The size correction (after Kumagai and Oba) uses a static permittivity of 8 to 22 by axis. Of three sites it is on the one that is lowest at a charge of −2, by 0.58 and 1.39 eV in PBEsol. Its other charges were started only there, and on another site its levels may differ. Of the four sites that O has, only three were calculated.", "Aligned by the mean electrostatic potential, HSE06's valence-band top lies 0.73 eV below r²SCAN's, and its conduction-band bottom 0.31 eV above r²SCAN's, whose gap is 4.10 eV with the supercell's settings. These values leave out spin–orbit coupling, which narrows the ground state's gap by 0.03 eV. Unless it is said below, a deep level stays put while those edges move, so its depth changes by that edge's shift.", "The formation energies and levels are from single points in our DFT code with r²SCAN, at the same k-point, on the structures that VASP relaxed: the perfect cell's and the defect's at charges of +4, +3, +2, +1, 0, −1 and −2. The elements' energies are our DFT code's too, as the chemical potentials are. The structures, the spins, the orbitals that decide which states count and the relaxation that follows a capture are VASP's. So are r²SCAN's own gap and band edges above, and the energy by which the perfect crystal traps a carrier, which therefore compares only roughly with the energies here.", "A charge between +3 and +1 may be stable too.", "At a charge of −2, it has 3 Ta at 1.98 to 2.27 Å and 1 Rb at 2.76 Å, where O had 3 Ta at 2.06 to 2.32 Å and 1 Rb at 2.68 Å. At a charge of +1, with one unpaired electron and 51% of the atoms' spin on one C, it has 1 O at 1.46 Å and 2 Ta at 2.10 to 2.21 Å, where O had 3 Ta at 2.06 to 2.32 Å and 1 Rb at 2.68 Å (of which 1 Rb is now 2.93 Å away and 1 Ta is now 2.43 Å away), and lies 0.6 Å off the site. At a charge of +3, with one unpaired electron and 54% of the atoms' spin on one C, it has 2 O at 1.41 Å, where O had 3 Ta at 2.06 to 2.32 Å and 1 Rb at 2.68 Å (of which 1 Rb is now 3.15 Å away and 3 Ta are now 2.52 to 4.29 Å away), and lies 1.7 Å off the site. At a charge of +4, it has 2 O at 1.33 Å, where O had 3 Ta at 2.06 to 2.32 Å and 1 Rb at 2.68 Å (of which 1 Rb is now 3.29 Å away and 3 Ta are now 2.53 to 4.39 Å away), and lies 1.8 Å off the site.", "The closed shell at a charge of 0 came out unstable beside a stable open one, from whose structure it wasn't started. So a lower form or spin of it may have been missed, and its energy and levels aren't settled.", "These numbers aren't settled, and are only for information. With the Fermi level at the valence-band top, the formation energy came out at 4.66 eV at a charge of 0.", "O₂ is taken as no richer than at 1000 K and 1 bar, and all else is at 0 K. With the Fermi level near enough to the valence-band top its energy is below zero, so it would form until it had pushed the Fermi level back.", "The size correction reaches 1.8 eV, so the energy at a charge of +4 is less sure. Its structure at a charge of 0 isn't described here, and may differ by bonds that are broken or made. No charge more positive than +4 was calculated, though it may reach one, so a level may be missing, and the formation energy too high. Only the nearest neighbours are listed, so longer bonds may be left out. In such a compound of Ta, HSE06's gap may be too wide as well as too narrow, and the levels' depths err with it. The edges' error also passes into the formation energies of charged states, and of those with a shallow or localised carrier.", "With two or more holes, this defect may have a lower structure than the search found, since the atoms around it can then bond or move in more ways than were tried. So the values that this is likeliest to change aren't given, and the others are for the structures that were found."]}, "run_times": {"this_property": ["Our DFT code, r²SCAN single point (20 atoms, 32 k-points): 14 s on 4 vCPUs (Intel Xeon 6975P-C).", "Our DFT code, HSE06 single point with band energies (20 atoms, 18 k-points, bands at 4 k-points): 80 s on 16 vCPUs (AMD EPYC).", "Our DFT code, r²SCAN single point with band energies (20 atoms, 75 k-points, bands at 4 k-points): 17 s on 4 vCPUs (Intel Xeon Platinum 8488C).", "Our DFT code, r²SCAN DFPT Γ-point phonons, permittivity and Born charges with their ground state (20 atoms, 32 k-points, further k-points of its own for the field's response): 31 s on 16 vCPUs (AMD EPYC).", "pydefect, finite-size charge corrections, 30 runs: 2 to 4 s each on 4 vCPUs (AMD EPYC), summing to 73 s.", "Our DFT code, r²SCAN single point, 8 runs (60 atoms, 1 k-point): from 36 s to 91 s (spin-polarised, charged cell) on 4 vCPUs (Intel Xeon), summing to 7.7 min.", "Its runs, timed or not, include those on the perfect crystal, and any on an element, but not those behind its hull of competing phases."]}}